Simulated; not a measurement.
{"formula": "BaZn(BO3)F", "space_group": "P-6", "property": "band gap under pressure", "method": {"name": "r²SCAN, from cells of slightly less and more volume with the shape and atoms relaxed, at 0 K", "program": "dft", "known_error": "In our tests of r²SCAN on nine mostly stiff crystals without moments, the gap's dE/d ln V was on average 1.0 eV from the measured one and its dE/dP 7 meV per GPa, though a soft crystal's error per GPa can be many times that."}, "notes": ["The remaining notes are on the crystal's structure and ground state.", "The gap in r²SCAN is typically 20 to 30% too narrow, by our tests."], "values": {"gap_slope_with_pressure_meV_per_GPa": 38.1, "gap_slope_with_log_volume_eV": -3.48, "least_direct_gap_slope_with_log_volume_eV": -3.09, "hydrostatic_bulk_modulus_GPa": 91.3}, "structure": {"cell": {"a": 5.061, "c": 4.294}, "sites": [["Ba", "1a", 0, 0, 0], ["Zn", "1d", "1/3", "2/3", 0.5], ["B", "1f", "2/3", "1/3", 0.5], ["O", "3k", 0.3836, 0.074, 0.5], ["F", "1c", "1/3", "2/3", 0]], "relaxed_in": "r²SCAN", "starting_structure": "a measured one from the Crystallography Open Database"}, "ground_state": {"method": "r²SCAN", "program": "dft", "energy_above_hull_meV_per_atom": 8, "band_gap_eV": 4.25, "magnetic_order": "none"}, "notes_on_the_results": {"notes": ["With 2% less and more volume (steps of 0.02 in ln V), and the shape and atoms relaxed, the pressure changes by +1.92 and −1.73 GPa, which is a bulk modulus of 91.3 GPa. Each 1% of volume changes a by 0.28% and c by 0.45%.", "The r²SCAN gap changes by +70 meV when squeezed and by −69 meV when stretched, so dE/d ln V is −3.48 eV and dE/dP is 38.1 meV per GPa.", "The least direct gap changes by +62 meV when squeezed and by −62 meV when stretched, so its dE/d ln V is −3.09 eV and its dE/dP is 33.8 meV per GPa."]}, "run_times": {"this_property": ["r²SCAN relaxation in a fixed cell, 5 runs (7 atoms, 576 k-points): from 4 s (1 step) to 13 s (3 steps) on 16 vCPUs (AMD EPYC), summing to 41 s.", "r²SCAN single point with band energies, 3 runs (7 atoms, 150 k-points, bands at 48 k-points): 13 to 18 s each on 4 vCPUs (Intel Xeon), summing to 46 s.", "Together these used 14 vCPU-minutes."]}}